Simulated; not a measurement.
{"formula": "Ba2MgWO6", "space_group": "Fm-3m", "property": "the gap in a hybrid whose exact exchange follows the crystal's screening at every distance", "method": {"name": "a range-separated dielectric-dependent hybrid, starting from the crystal as relaxed in r²SCAN", "program": "dft", "run_in": "DD-RSH-CAM with spin–orbit coupling", "in_general": "DD-RSH-CAM (Chen et al., 2018, Phys. Rev. Materials 2, 073803) has full exact exchange at short range, and at long range a share 1/ε∞, by r²SCAN. Elements beyond Ni bring spin–orbit coupling, except beside some lanthanides. Zero-point motion is omitted. On 37 semiconductors without O or Cu, at measured cells, its mean error was 0.16 eV, and plain HSE06's 0.22. Many oxides' gaps are 0.5 to 1 eV too wide. The DFT code gives the permittivity, the screening and the levels. Our own scripts fit the range, and find the band edges, taking levels between the k-mesh's points from a like hybrid of shorter range.", "caveats": ["Where a band edge is made of d levels whose shell isn't full, DD-RSH-CAM's gap can be far too wide: by 1 to 3 eV in the monoxides from MnO to NiO (Liu et al., 2020, J. Phys.: Condens. Matter 32, 015502). In our tests it is 0.7 eV too wide in TiO₂, whose shell is empty, and in LiCoO₂, whose cobalt has no moment, it is 6.5 eV where HSE06 gives 4.2."]}, "notes": ["The DFT code calculated the crystal as relaxed in r²SCAN, with no atom moved, and made its orbitals self-consistent in the dielectric-dependent hybrid DD-RSH-CAM. Here its share of exact exchange falls from 100% at short range to 23.7% at long range, and the rest is PBE's. The share is half way down when two electrons are 0.33 Å apart.", "The share at long range is the inverse of the electronic permittivity, which by perturbation theory in r²SCAN is 4.22.", "Where a band edge is made of d levels whose shell isn't full, DD-RSH-CAM's gap can be far too wide: by 1 to 3 eV in the monoxides from MnO to NiO (Liu et al., 2020, J. Phys.: Condens. Matter 32, 015502). In our tests it is 0.7 eV too wide in TiO₂, whose shell is empty, and in LiCoO₂, whose cobalt has no moment, it is 6.5 eV where HSE06 gives 4.2."], "structure": {"cell": {"a": 8.113}, "sites": [["Ba", "8c", 0.25, 0.25, 0.25], ["Mg", "4a", 0, 0, 0], ["W", "4b", 0.5, 0.5, 0.5], ["O", "24e", 0.262, 0, 0]], "relaxed_in": "r²SCAN", "starting_structure": "a measured one from the Crystallography Open Database"}, "values": {"band_gap_by_DD-RSH-CAM_in_eV": 5.51, "excess_of_the_least_direct_gap_over_the_band_gap_by_DD-RSH-CAM_in_eV": 0.06, "electronic_permittivity_by_r²SCAN": 4.22, "inverse_range_of_the_screening_in_Å⁻¹": 1.44}, "notes_on_the_results": {"notes": ["The inverse range, μ = 1.44 Å⁻¹, is fitted to the screening, as calculated at 536 wavevectors in the random-phase approximation on r²SCAN's bands.", "Band gap in DD-RSH-CAM, with spin–orbit coupling: 5.51 eV, indirect, from Γ to X. The least direct gap is 5.57 eV, at X. Without the coupling the band gap is 5.53 eV."]}, "run_times": {"this_calculation": ["r²SCAN DFPT permittivity and Born charges with their ground state (10 atoms, 4×4×4 k-mesh, 4×4×4 k-mesh for the field's response in a reduced basis): 62 s on 4 vCPUs (AMD EPYC).", "RPA@r²SCAN dielectric matrix at one q-point with its ground state (10 atoms, 4 k-points, 1,198 empty bands, 150 eV screening cutoff): 5 s on 16 vCPUs (AMD EPYC).", "DD-RSH-CAM single point (10 atoms, 4×4×4 k-mesh): 10 s on 16 vCPUs (AMD EPYC).", "r²SCAN+SOC single point with band energies (10 atoms, 4×4×4 k-mesh, with a search for the band edges over many further k-points): 17 s on 16 vCPUs (AMD EPYC).", "DD-RSH-CAM+SOC single point (10 atoms, 4×4×4 k-mesh): 50 s on 16 vCPUs (AMD EPYC).", "Together these used 26 vCPU-minutes."]}}